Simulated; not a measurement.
{"formula": "Sr2Mg2In3", "space_group": "Cmcm", "property": "optical response and colour of a metal", "method": {"name": "r²SCAN", "program": "dft", "known_error": "In our tests on 21 metals, its reflectance near 633 nm missed the measured one by 4 percentage points in the median, but by 19 to 28 in copper, TiN and AuAl₂, and in an earlier test by 38 in VN."}, "notes": ["The spectrum is that of independent particles, without local fields or spin–orbit coupling. The free electrons' damping isn't calculated, but taken as 0.1 eV. The transitions between bands are smeared by 0.1 eV, and their lifetimes, which would smooth peaks and dips, are left out.", "A reflectance is a flat surface's at normal incidence, and the colour is that of its mirror reflection in daylight. They and ε are means over polarisations. The film is free-standing and has that mean ε, and the sunlight is AM1.5G. The sphere is far smaller than the wavelength, and a value for a range is a mean over photon energy.", "The lowest plasmon is taken as the first energy at which ε₁ rises through zero with an ε₂ under 2, or under 5 if that zero is sharp. The strongest peak of energy loss can lie far higher. Over 8 eV ε₁ often grazes zero, so the plasmon can be many eV wide, and another zero could have counted. Its energy hasn't been tested against measurement."], "values": {"unscreened_plasma_energy_of_free_electrons_eV": 3.19, "least_unscreened_plasma_energy_over_polarisations_eV": 2.87, "polarisation_of_plasmon_and_onset": "along a", "lowest_plasmon_eV": 10.59, "interband_onset_eV": null, "reflectance_percent": {"450 nm": 57, "550 nm": 64, "633 nm": 59, "650 nm": 57}, "permittivity_at_633_nm": {"ε1": 1.5, "ε2": 29}, "interband_ε2": {"0.5 eV": 59, "0.75 eV": 27, "1 eV": 14, "1.25 eV": 9.8, "1.5 eV": 18, "2 eV": 29, "3 eV": 9.4, "5 eV": 3.8}, "colour_CIELAB": {"L*": 83, "a*": -4, "b*": 3, "C*": 5}, "sunlight_absorbed_by_an_opaque_piece_percent": 42, "daylight_through_a_10_nm_film_percent": 19, "width_of_hyperbolic_range_eV": 0.0, "absorption_of_a_small_sphere_in_water_um2_per_um3": {"400 to 700 nm": 18, "700 to 1350 nm": 7.1}, "mean_interband_ε2_from_800_to_2500_nm": 21}, "structure": {"cell": {"a": 4.843, "b": 21.216, "c": 8.191}, "sites": [["Sr", "4c", 0, 0.0565, 0.25], ["Sr", "4c", 0, 0.8456, 0.25], ["Mg", "8f", 0, 0.3091, 0.5589], ["In", "4c", 0, 0.2254, 0.25], ["In", "8f", 0, 0.4402, 0.0741]], "relaxed_in": "r²SCAN", "starting_structure": "a calculated one from the Alexandria database"}, "ground_state": {"method": "r²SCAN", "program": "dft", "energy_above_hull_meV_per_atom": 29, "magnetic_order": "none"}, "notes_on_the_results": {"notes": ["The free electrons' plasma energy is 3.19 eV (3.7 along a, 2.9 along b and 2.9 along c). The plasmon is given for light polarised along a, where the crystal conducts best. That polarisation's ε₁ first rises through zero at 1.16 eV, but with an ε₂ of 8.2 that is too damped to count as a plasmon. The lowest zero that is sharp, or has little loss, is the plasmon at 10.59 eV.", "Up to 8 eV, the mean ε₂ of the transitions between bands has a local peak of 29 at 2.0 eV. For light polarised along a, the ε₂ of the transitions between bands is already over 1 at 0.3 eV, the lowest energy that is looked at, so no onset is given. A clear window, in which it stays under 1 just above the plasmon, is looked for only where the plasmon lies under 5 eV.", "At 633 nm, by axis, ε is 0.58 + 19i along a, −2.9 + 27i along b and 6.9 + 41i along c. Depending on the polarisation, it reflects 53% along a, 60% along b and 63% along c, a contrast of 10 points.", "Between 0.5 and 5 eV, a small sphere of it in water absorbs with its most prominent peak at 1.16 eV, where its cross-section for each volume is 12 μm² per μm³ and ε is −3.7 + 9.3i for the polarisation that absorbs most. By 5 eV that cross-section has risen further, to 141. The sphere's plasmon needs ε₁ near −3.5 and a small ε₂.", "From 1.91 eV to 2.01 eV, ε₁ is negative for one polarisation and positive for another. But to count as hyperbolic it has to be larger in size than ε₂ in both, and no such range is 0.05 eV wide. Within that stretch it comes nearest at 1.97 eV, where ε is 0.43 + 19i along a, −3.3 + 27i along b and 5.4 + 42i along c."]}, "run_times": {"this_property": ["r²SCAN single point with independent-particle optics (14 atoms, 162 k-points, 215 bands, k·p interpolation between the k-points): 3.8 min on 4 vCPUs (AMD EPYC)."]}}